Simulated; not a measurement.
{"property": "hyperfine couplings of a paramagnetic defect, as ESR and ENDOR would see them", "host": "4H-SiC", "formula": "SiC", "defect": "B on a site of C next to S on a site of C", "symbol": "B_C–S_C", "charge": 0, "spin_S": "1/2", "lies_on": "the hexagonal site of C and the quasi-cubic site of C", "method": "Every coupling is calculated by DFT, and not measured, in the plane-wave PAW program VASP 6.6.1 (a patched build), with the tensors as in Szász, Hornos, Marsman and Gali (Phys. Rev. B 88, 075202). Each is under its method's name: the screened hybrid HSE06; DD-PBE0, an unscreened hybrid with a share of 1/ε∞ = 0.151 of exact exchange (with ε∞ from r²SCAN in our DFT code); the meta-GGA r²SCAN; or the GGA PBEsol. With less exact exchange a trapped carrier tends to spread further. The cell has 160 sites, on r²SCAN's lattice from our DFT code, with the Γ point alone, a cutoff of 400 eV and the PAW files B, C, S_GW and Si_GW. The starting structure and the spin came from an earlier search over sites, shapes and spins, in r²SCAN and HSE06 in our DFT code. HSE06 relaxed it at that spin, aiming at forces under 0.05 eV/Å. Each method was then made self-consistent at that one structure and spin, from HSE06's orbitals. To show the one k-point's error, which is probably smaller in the hybrids, PBEsol was also run on a 2×2×2 Monkhorst–Pack mesh. The contact term includes VASP's perturbative term for the core's polarisation at B and C, which VASP finds with a GGA's potential in every method. It leaves out the frozen core's polarisation at S and Si. The calculation is scalar-relativistic, with no spin–orbit coupling, and so has no g shift and no orbital term. It has no vibrations either. Nuclear spins, moments and abundances are from EasySpin's table, after Stone (IAEA INDC(NDS)-0658 and 0650).", "lab_check": "For nuclei other than transition-metal guests' own, the method passed its check against 73 measured couplings of 45 centres: HSE06's median error in a coupling's size was 7%, with 65 within 30%. DD-PBE0's was 7%, r²SCAN's 10% and PBEsol's 19%. HSE06's median error in 16 measured quadrupole couplings' sizes was 8%, and 58 of 71 centres had the point group of their source's model. Signs weren't checked, and many of the measured values were read from abstracts or from others' tables. Another 8 measured centres have no finished calculation.", "known_error": "In tests in HSE06 on a few centres, the largest coupling of the atom with the most spin changed by up to 7% in a cell twice as large (5 centres, in SiC, AlN, Si₃N₄ and HfO₂), by up to 3% with a higher cutoff and finer grids (9 centres), and by under 1% when relaxed further (10). In the first two of those tests, weaker couplings changed by up to 11% and 6%. All of those were at the Γ point. For five more centres in smaller cells of InGaZnO₄, In₂O₃ and ZnO, three of them at a mean-value point, the higher cutoff and finer grids changed none by over 4%. In narrower gaps the spin reaches further, and the errors are larger: for Se⁺ in Si, in PBEsol, 512 sites on a mesh changed the nearest Si's coupling by about 20%, and a weaker one by over a factor of two. Each PAW file was tested on a few small radicals or free ions, against all-electron X2C in PySCF in the same functional, with the coupling's operator by our own code. Each isotope below has VASP's error in a for the worst test with s-like spin, and for the worst with pure p or d spin, whose a comes from polarisation alone, where there was such a test. Those errors are percentages of the all-electron HSE06 value, and a positive one lies on the side away from zero. With p or d spin, much of r²SCAN's and PBEsol's difference from HSE06 in a is this error in the core's treatment, so b and the atoms' spins compare the functionals more fairly. The field gradients weren't tested in that way. Quadrupole couplings of B, Zn, Ga, Ge and In may be somewhat off. Searching 61 defects again, with three times the random moves, found a lower state at 7 of their 183 stable charges (4%).", "definitions": "Couplings are for H = S·A·I, with the state's whole spin S, and include the sign of the isotope's magnetic moment. The isotropic part a is the contact term. The axial part b is half of the dipolar principal value of largest size, so an axial tensor has a + 2b along its axis and a − b across it. At g = 2, 28.0 MHz splits a line by 1 mT. Vzz is the electric field gradient's principal value of largest size, and η is |Vxx − Vyy|/|Vzz|. In the methods other than HSE06, b and Vzz are from the principal values whose axes lie nearest to HSE06's. An atom's spin is the net spin, in electrons, of all the space that is nearer to it than to any other atom, so a vacancy's is shared among its neighbours. The parts by angular momentum are those within its PAW sphere, which misses much of a diffuse orbital and can take in some of a neighbour's. Places are in Å from the defect's middle. They and the axes are in the Cartesian frame of the primitive cell below. A small v is a vacancy.", "notes": ["In HSE06 15% of the net spin lies on the half of the cell's atoms that are furthest from the defect and from its main spins, so its couplings probably depend on the cell's size."], "structure_in_HSE06": {"in_words": "One S lies on a 4-fold site of C, with 4 Si at 2.16 to 2.28 Å. One B lies on a 4-fold site of C, with 4 Si at 1.87 to 1.92 Å. Those two atoms are 3.17 Å apart.", "atoms_as_element_x_y_z_spin": ["S -0.79 0.48 1.29 0.02", "B 0.79 -0.48 -1.29 0.00", "Si -0.80 0.44 -0.92 0.00", "Si 0.76 -2.28 -0.64 0.00", "Si 2.33 0.44 -0.64 0.00", "Si 0.77 -0.47 -3.21 0.00", "Si -2.53 -0.59 1.97 0.01", "Si 0.99 -0.60 1.95 0.03", "Si -0.78 2.63 2.04 0.22"]}, "spin_on_all_atoms_by_element": {"HSE06": {"B": 0.0, "C": 0.27, "S": 0.03, "Si": 0.71}, "DD-PBE0": {"B": 0.0, "C": 0.27, "S": 0.03, "Si": 0.71}, "r²SCAN": {"B": 0.0, "C": 0.27, "S": 0.02, "Si": 0.71}, "PBEsol": {"B": 0.0, "C": 0.28, "S": 0.02, "Si": 0.69}, "PBEsol on the mesh": {"B": 0.0, "C": 0.31, "S": 0.02, "Si": 0.67}}, "isotopes": {"³³S": {"I": "3/2", "γ/2π_MHz/T": 3.272, "Q_barn": -0.0678, "natural_abundance_percent": 0.76, "tests_on_radicals": {"with s-like spin": {"all_electron_a_in_HSE06_MHz": 230, "VASP's_error_percent": {"HSE06": 1, "r²SCAN": -3, "PBEsol": 3}}, "with pure p spin": {"all_electron_a_in_HSE06_MHz": 34.3, "VASP's_error_percent": {"HSE06": -1, "r²SCAN": -18, "PBEsol": 18}}, "VASP's_error_in_b_in_HSE06_percent": 0}}, "¹¹B": {"I": "3/2", "γ/2π_MHz/T": 13.663, "Q_barn": 0.04059, "natural_abundance_percent": 80.1, "tests_on_radicals": {"with s-like spin": {"all_electron_a_in_HSE06_MHz": 375, "VASP's_error_percent": {"HSE06": 1, "r²SCAN": 2, "PBEsol": 4}}, "with pure p spin": {"all_electron_a_in_HSE06_MHz": -22.0, "VASP's_error_percent": {"HSE06": 99, "r²SCAN": -81, "PBEsol": 5}}, "VASP's_error_in_b_in_HSE06_percent": 2}}, "²⁹Si": {"I": "1/2", "γ/2π_MHz/T": -8.465, "natural_abundance_percent": 4.6832, "tests_on_radicals": {"with s-like spin": {"all_electron_a_in_HSE06_MHz": -416, "VASP's_error_percent": {"HSE06": 1, "r²SCAN": -5, "PBEsol": 2}}, "with pure p spin": {"all_electron_a_in_HSE06_MHz": -145, "VASP's_error_percent": {"HSE06": 3, "r²SCAN": -15, "PBEsol": 8}}, "VASP's_error_in_b_in_HSE06_percent": -1}}, "¹³C": {"I": "1/2", "γ/2π_MHz/T": 10.708, "natural_abundance_percent": 1.07, "tests_on_radicals": {"with s-like spin": {"all_electron_a_in_HSE06_MHz": 288, "VASP's_error_percent": {"HSE06": 1, "r²SCAN": 9, "PBEsol": 5}}, "with pure p spin": {"all_electron_a_in_HSE06_MHz": 83.2, "VASP's_error_percent": {"HSE06": 5, "r²SCAN": 40, "PBEsol": 19}}, "VASP's_error_in_b_in_HSE06_percent": 3}}}, "about_the_shells": "No symmetry was imposed on the runs. The approximate point group has those of the crystal's operations that keep the nearby atoms within 0.07 Å (0.2 Å in a flexible network, if its bonds match), and the main spins and their couplings within 15%, in HSE06 or on a mesh if one was run. Spins and tensors are averaged over it, since the supercell and its k-point often have less symmetry than the defect. Where they split like nuclei by more than that, the group found is too low. A shell is the nuclei of one element that lie about as far from the defect's middle and whose principal values match within about 5% of the largest, by symmetry or by chance. Its values are their mean, and its place, neighbours and axis are those of one of them. Only the defect's own atoms, those with the most spin and the most strongly coupled are given, and none that lies nearly as close to the defect's image in the next cell. The values are for one frozen structure, whose spin can be gathered on fewer atoms than ESR finds. A real centre that hops or tunnels between like distortions shows their average, and one on another of the host's sites may differ.", "approximate_point_group": "C1", "shells": [{"nucleus": "³³S", "count": 1, "role": "the defect's own", "place_Å": "-0.79 0.48 1.29", "from_the_nearest_atom_with_the_most_spin_Å": 2.28, "neighbours": "4 Si at 2.16 to 2.28 Å", "spin_on_each_atom": {"HSE06": 0.025, "DD-PBE0": 0.025, "r²SCAN": 0.024, "PBEsol": 0.024, "PBEsol on the mesh": 0.022}, "spin_in_its_sphere_in_HSE06": {"s": 0.009, "p": 0.007, "d": 0.002}, "isotropic_a_MHz": {"HSE06": 51.7, "DD-PBE0": 51.9, "r²SCAN": 47.9, "PBEsol": 51.6, "PBEsol on the mesh": 42.1}, "axial_b_MHz": {"HSE06": 1.67, "DD-PBE0": 1.64, "r²SCAN": 1.64, "PBEsol": 1.51, "PBEsol on the mesh": 1.42}, "principal_values_in_HSE06_MHz": [55.0, 50.6, 49.5], "axis_of_b_in_HSE06": "0.17 0.42 0.89", "quadrupole_coupling_eQVzz/h_MHz": {"HSE06": 4.42, "DD-PBE0": 4.19, "r²SCAN": 4.23, "PBEsol": 3.57, "PBEsol on the mesh": 3.62}, "η_in_HSE06": 0.45}, {"nucleus": "¹¹B", "count": 1, "role": "the defect's own", "place_Å": "0.79 -0.48 -1.29", "from_the_nearest_atom_with_the_most_spin_Å": 4.82, "neighbours": "4 Si at 1.87 to 1.92 Å", "spin_on_each_atom": {"HSE06": 0.0, "DD-PBE0": 0.0, "r²SCAN": 0.0, "PBEsol": 0.001, "PBEsol on the mesh": 0.001}, "isotropic_a_MHz": {"HSE06": 0.05, "DD-PBE0": 0.04, "r²SCAN": 0.1, "PBEsol": 0.01, "PBEsol on the mesh": 0.82}, "core's_part_of_a_in_HSE06_MHz": 0.03, "axial_b_MHz": {"HSE06": 0.09, "DD-PBE0": 0.09, "r²SCAN": 0.09, "PBEsol": 0.1, "PBEsol on the mesh": 0.09}, "principal_values_in_HSE06_MHz": [0.23, -0.08, 0.0], "axis_of_b_in_HSE06": "-0.20 0.41 0.89", "quadrupole_coupling_eQVzz/h_MHz": {"HSE06": -0.19, "DD-PBE0": -0.19, "r²SCAN": -0.19, "PBEsol": -0.19, "PBEsol on the mesh": -0.18}}, {"nucleus": "²⁹Si", "count": 1, "role": "the one with the most spin in HSE06", "place_Å": "-0.78 2.63 2.04", "neighbours": "3 C at 1.84 Å and 1 S at 2.28 Å", "spin_on_each_atom": {"HSE06": 0.22, "DD-PBE0": 0.206, "r²SCAN": 0.225, "PBEsol": 0.166, "PBEsol on the mesh": 0.169}, "spin_in_its_sphere_in_HSE06": {"s": 0.007, "p": 0.079, "d": 0.017}, "isotropic_a_MHz": {"HSE06": -45.8, "DD-PBE0": -40.3, "r²SCAN": -55.6, "PBEsol": -33.1, "PBEsol on the mesh": -35.7}, "axial_b_MHz": {"HSE06": -27.5, "DD-PBE0": -25.8, "r²SCAN": -27.6, "PBEsol": -21.1, "PBEsol on the mesh": -21.5}, "principal_values_in_HSE06_MHz": [-101, -18.5, -18.3], "axis_of_b_in_HSE06": "0.01 0.94 0.35"}, {"nucleus": "¹³C", "count": 1, "place_Å": "-0.77 2.20 3.83", "from_the_nearest_atom_with_the_most_spin_Å": 1.84, "neighbours": "4 Si at 1.84 to 1.89 Å", "spin_on_each_atom": {"HSE06": 0.027, "DD-PBE0": 0.026, "r²SCAN": 0.027, "PBEsol": 0.025, "PBEsol on the mesh": 0.025}, "spin_in_its_sphere_in_HSE06": {"s": 0.005}, "isotropic_a_MHz": {"HSE06": 38.3, "DD-PBE0": 37.1, "r²SCAN": 41.0, "PBEsol": 33.1, "PBEsol on the mesh": 29.4}, "core's_part_of_a_in_HSE06_MHz": 1.17, "axial_b_MHz": {"HSE06": 0.66, "DD-PBE0": 0.64, "r²SCAN": 0.76, "PBEsol": 0.66, "PBEsol on the mesh": 0.79}, "principal_values_in_HSE06_MHz": [39.6, 37.9, 37.4], "axis_of_b_in_HSE06": "0.11 0.83 -0.54"}, {"nucleus": "²⁹Si", "count": 1, "caution": "Some of these results are doubtful; see the notes after them.", "place_Å": "-2.31 4.88 1.89", "from_the_nearest_atom_with_the_most_spin_Å": 2.72, "neighbours": "4 C at 1.88 to 1.89 Å", "spin_on_each_atom": {"HSE06": 0.057, "DD-PBE0": 0.055, "r²SCAN": 0.056, "PBEsol": 0.047, "PBEsol on the mesh": 0.043}, "spin_in_its_sphere_in_HSE06": {"s": 0.003, "p": 0.005, "d": 0.011}, "isotropic_a_MHz": {"HSE06": -31.1, "DD-PBE0": -31.4, "r²SCAN": -28.8, "PBEsol": -33.6, "PBEsol on the mesh": -11.0}, "axial_b_MHz": {"HSE06": -1.76, "DD-PBE0": -1.74, "r²SCAN": -1.61, "PBEsol": -1.64, "PBEsol on the mesh": -1.47}, "principal_values_in_HSE06_MHz": [-34.6, -29.4, -29.2], "axis_of_b_in_HSE06": "0.84 -0.22 0.50", "notes_on_the_results": {"caution": ["Between the one k-point and the mesh, PBEsol differs by over a third in this shell's largest hyperfine coupling, so every method is rough there."]}}, {"nucleus": "¹³C", "count": 1, "caution": "Some of these results are doubtful; see the notes after them.", "place_Å": "0.81 3.11 1.24", "from_the_nearest_atom_with_the_most_spin_Å": 1.84, "neighbours": "4 Si at 1.84 to 1.90 Å", "spin_on_each_atom": {"HSE06": 0.025, "DD-PBE0": 0.025, "r²SCAN": 0.026, "PBEsol": 0.022, "PBEsol on the mesh": 0.022}, "spin_in_its_sphere_in_HSE06": {"s": 0.004, "p": 0.004}, "isotropic_a_MHz": {"HSE06": 29.5, "DD-PBE0": 29.0, "r²SCAN": 32.4, "PBEsol": 27.4, "PBEsol on the mesh": 13.6}, "core's_part_of_a_in_HSE06_MHz": -0.06, "axial_b_MHz": {"HSE06": 1.44, "DD-PBE0": 1.37, "r²SCAN": 1.6, "PBEsol": 1.23, "PBEsol on the mesh": 1.42}, "principal_values_in_HSE06_MHz": [32.4, 28.3, 27.9], "axis_of_b_in_HSE06": "-0.61 0.40 0.69", "notes_on_the_results": {"caution": ["Between the one k-point and the mesh, PBEsol differs by over a third in this shell's largest hyperfine coupling, so every method is rough there."]}}, {"nucleus": "¹³C", "count": 1, "place_Å": "2.30 2.20 3.78", "from_the_nearest_atom_with_the_most_spin_Å": 3.56, "neighbours": "4 Si at 1.88 to 1.89 Å", "spin_on_each_atom": {"HSE06": 0.005, "DD-PBE0": 0.005, "r²SCAN": 0.005, "PBEsol": 0.006, "PBEsol on the mesh": 0.007}, "spin_in_its_sphere_in_HSE06": {"s": 0.004}, "isotropic_a_MHz": {"HSE06": 27.6, "DD-PBE0": 28.5, "r²SCAN": 26.7, "PBEsol": 30.9, "PBEsol on the mesh": 32.6}, "core's_part_of_a_in_HSE06_MHz": 0.89, "axial_b_MHz": {"HSE06": 0.16, "DD-PBE0": 0.15, "r²SCAN": 0.15, "PBEsol": 0.12, "PBEsol on the mesh": 0.21}, "principal_values_in_HSE06_MHz": [28.0, 27.6, 27.4], "axis_of_b_in_HSE06": "0.87 -0.03 0.50"}, {"nucleus": "²⁹Si", "count": 1, "place_Å": "-0.78 4.00 4.40", "from_the_nearest_atom_with_the_most_spin_Å": 2.73, "neighbours": "4 C at 1.88 to 1.90 Å", "spin_on_each_atom": {"HSE06": 0.059, "DD-PBE0": 0.057, "r²SCAN": 0.059, "PBEsol": 0.049, "PBEsol on the mesh": 0.047}, "spin_in_its_sphere_in_HSE06": {"p": 0.004, "d": 0.013}, "isotropic_a_MHz": {"HSE06": 5.02, "DD-PBE0": 4.75, "r²SCAN": 5.82, "PBEsol": 1.76, "PBEsol on the mesh": 0.88}, "axial_b_MHz": {"HSE06": -2.31, "DD-PBE0": -2.29, "r²SCAN": -2.25, "PBEsol": -2.13, "PBEsol on the mesh": -1.82}, "principal_values_in_HSE06_MHz": [7.53, 7.12, 0.41], "axis_of_b_in_HSE06": "0.12 0.06 0.99"}], "agreement_between_methods": {"about": "Each is against HSE06. The overlap is 1 − Σ|s − s′|/Σ(|s| + |s′|) over all atoms, and is 1 where their spins are the same. The counts and the mean are over the shells above that have a principal value of 5 MHz or more in HSE06, and the mean is of the changes' sizes, in the principal value whose axis lies nearest to that of HSE06's largest.", "DD-PBE0": {"overlap_of_the_atoms'_spins": 0.97, "shells_with_the_same_sign_of_a": "7 of 7", "same_strongest_shell": true, "mean_change_in_the_largest_principal_value_percent": 3}, "r²SCAN": {"overlap_of_the_atoms'_spins": 0.99, "shells_with_the_same_sign_of_a": "7 of 7", "same_strongest_shell": true, "mean_change_in_the_largest_principal_value_percent": 8}, "PBEsol": {"overlap_of_the_atoms'_spins": 0.89, "shells_with_the_same_sign_of_a": "7 of 7", "same_strongest_shell": true, "mean_change_in_the_largest_principal_value_percent": 16}}, "host_crystal": {"space_group": "P6_3mc", "primitive_cell_Å": ["3.0779 0.0000 0.0000", "-1.5390 2.6655 0.0000", "0.0000 0.0000 10.0772"], "supercell_matrix": [[0, 4, 0], [2, -1, -1], [-5, -2, 0]], "nearest_image_Å": 12.3}, "run_times": ["a rough start in PBEsol or PBEsol+U, an HSE06 relaxation, and the couplings in HSE06 and then in the three other methods, and in PBEsol on a mesh, in VASP (160 atoms): 3,015 s on 16 vCPUs (Intel Xeon)."]}